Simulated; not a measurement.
{"formula": "MgHf3In4", "space_group": "Pmna", "property": "optical response and colour of a metal", "method": {"name": "r²SCAN", "program": "dft", "known_error": "In our tests on 21 metals, its reflectance near 633 nm missed the measured one by 4 percentage points in the median, but by 19 to 28 in copper, TiN and AuAl₂, and in an earlier test by 38 in VN."}, "notes": ["The spectrum is that of independent particles, without local fields or spin–orbit coupling. The free electrons' damping isn't calculated, but taken as 0.1 eV. The transitions between bands are smeared by 0.1 eV, and their lifetimes, which would smooth peaks and dips, are left out.", "A reflectance is a flat surface's at normal incidence, and the colour is that of its mirror reflection in daylight. They and ε are means over polarisations. The film is free-standing and has that mean ε, and the sunlight is AM1.5G. The sphere is far smaller than the wavelength, and a value for a range is a mean over photon energy.", "The lowest plasmon is taken as the first energy at which ε₁ rises through zero with an ε₂ under 2, or under 5 if that zero is sharp. The strongest peak of energy loss can lie far higher. Over 8 eV ε₁ often grazes zero, so the plasmon can be many eV wide, and another zero could have counted. Its energy hasn't been tested against measurement."], "structure": {"cell": {"a": 9.11, "b": 6.134, "c": 6.146}, "sites": [["Mg", "2a", 0, 0, 0], ["Hf", "2c", 0.5, 0.5, 0], ["Hf", "4g", 0.25, 0.255, 0.25], ["In", "2b", 0.5, 0, 0], ["In", "2d", 0, 0.5, 0], ["In", "4g", 0.25, 0.7478, 0.25]], "relaxed_in": "r²SCAN", "starting_structure": "a calculated one from the Alexandria database"}, "values": {"unscreened_plasma_energy_of_free_electrons_eV": 2.46, "least_unscreened_plasma_energy_over_polarisations_eV": 2.24, "polarisation_of_plasmon_and_onset": "along b", "lowest_plasmon_eV": 13.25, "interband_onset_eV": null, "reflectance_percent": {"450 nm": 53, "550 nm": 55, "633 nm": 55, "650 nm": 55}, "permittivity_at_633_nm": {"ε1": 2.3, "ε2": 24}, "interband_ε2": {"0.5 eV": 61, "0.75 eV": 49, "1 eV": 43, "1.25 eV": 35, "1.5 eV": 29, "2 eV": 24, "3 eV": 18, "5 eV": 8.8}, "colour_CIELAB": {"L*": 79, "a*": 0, "b*": 1, "C*": 1}, "sunlight_absorbed_by_an_opaque_piece_percent": 42, "daylight_through_a_10_nm_film_percent": 20, "width_of_hyperbolic_range_eV": 0.0, "absorption_of_a_small_sphere_in_water_um2_per_um3": {"400 to 700 nm": 13, "700 to 1350 nm": 4.4}, "mean_interband_ε2_from_800_to_2500_nm": 42}, "ground_state": {"method": "r²SCAN", "program": "dft", "energy_above_hull_meV_per_atom": 49, "magnetic_order": "none"}, "notes_on_the_results": {"notes": ["The free electrons' plasma energy is 2.46 eV (2.3 along a, 2.8 along b and 2.2 along c). The plasmon is given for light polarised along b, where the crystal conducts best. That polarisation's ε₁ first rises through zero at 0.61 eV, but with an ε₂ of 51 that is too damped to count as a plasmon. The lowest zero that is sharp, or has little loss, is the plasmon at 13.25 eV.", "For light polarised along b, the ε₂ of the transitions between bands is already over 1 at 0.3 eV, the lowest energy that is looked at, so no onset is given. A clear window, in which it stays under 1 just above the plasmon, is looked for only where the plasmon lies under 5 eV.", "At 633 nm, depending on the polarisation, it reflects 58% along a, 53% along b and 55% along c, a contrast of 5 points.", "The absorption of a small sphere of it in water has no strong, clear peak between 0.5 and 5 eV, but rises to 60 μm² per μm³ by 5 eV. The sphere's plasmon needs ε₁ near −3.5 and a small ε₂.", "From 2.10 eV to 2.88 eV, ε₁ is negative for one polarisation and positive for another, and that is the widest of several such stretches. But to count as hyperbolic it has to be larger in size than ε₂ in both, and no such range is 0.05 eV wide. Within that stretch it comes nearest at 2.31 eV, where ε is −2.6 + 23i along a, 2.3 + 20i along b and 0.65 + 21i along c."]}, "run_times": {"this_property": ["r²SCAN single point with independent-particle optics (16 atoms, 200 k-points, 100-point k-mesh for the optics, 270 bands, k·p interpolation between the k-points): 76 s on 16 vCPUs (Intel Xeon)."]}}